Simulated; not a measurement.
{"formula": "Ca2Au3Al4Ge", "space_group": "P-4m2", "property": "plasma frequency and Fermi velocity", "method": {"name": "r²SCAN", "program": "The DFT code and BoltzTraP2 26.3.1", "known_error": "In our tests on 28 metals, its plasma frequencies missed the measured ones by 13% in the median and were mostly too high, most of all in the magnets Fe and FeSn, at 1.7 and 2.6 times the measured."}, "notes": ["BoltzTraP2 interpolated the bands from 252 irreducible k-points. The sums over the Fermi surface are at 300 K, without spin–orbit coupling. The plasma frequency is Drude's, unscreened. All electrons are taken to have one mean free path λ, which isn't calculated. Correlations that make electrons heavier are left out."], "structure": {"cell": {"a": 4.344, "c": 10.648}, "sites": [["Ca", "2g", 0, 0.5, 0.2489], ["Au", "1a", 0, 0, 0], ["Au", "2g", 0, 0.5, 0.6317], ["Al", "1c", 0.5, 0.5, 0.5], ["Al", "1d", 0, 0, 0.5], ["Al", "2g", 0, 0.5, 0.8649], ["Ge", "1b", 0.5, 0.5, 0]], "relaxed_in": "r²SCAN", "starting_structure": "a calculated one from the Alexandria database"}, "values": {"plasma_frequency_eV": 5.13, "rms_fermi_velocity_1e5_m_per_s": 7.05, "resistivity_times_mean_free_path_1e-16_ohm_m2": 13.7, "lowest_plasma_frequency_eV": 3.44, "highest_plasma_frequency_eV": 5.8, "resistivity_times_mean_free_path_along_best_axis_1e-16_ohm_m2": 10.9, "resistivity_times_mean_free_path_along_worst_axis_1e-16_ohm_m2": 28.1}, "ground_state": {"method": "r²SCAN", "program": "dft", "energy_above_hull_meV_per_atom": 41, "magnetic_order": "none"}, "notes_on_the_results": {"notes": ["The plasma frequency is 5.80 eV in the ab plane and 3.44 along c, with a root mean square of 5.13. On their own k-mesh, these sums have 0.41 states per eV and atom at the Fermi level.", "The resistivity times λ is 10.9 × 10⁻¹⁶ Ω m² in the ab plane and 28.1 along c, with a harmonic mean of 13.7."]}, "run_times": {"this_property": ["r²SCAN single point with band energies (10 atoms, 256 k-points, bands at 50 k-points): 25 s on 4 vCPUs (AMD EPYC).", "r²SCAN single point with band energies, 4 runs (10 atoms, 256 k-points): from 14 s (bands at 252 k-points) to 20 s (bands at 320 k-points) on 16 vCPUs (AMD EPYC), summing to 67 s.", "BoltzTraP2, band interpolation and Boltzmann transport, 3 runs (10 atoms, 6 bands): from 5 s (252 irreducible k-points) to 11 s (50 irreducible k-points) on 4 vCPUs, summing to 22 s.", "Together these used 21 vCPU-minutes."]}}